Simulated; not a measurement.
{"formula": "CuZn3InS5", "space_group": "P1", "property": "surface energy and band edges", "of": {"face": "(0 0 1)", "terminations": ["Zn2S2, with ZnInS2 at 1.97 Å beneath it as cut", "CuZnS2, with ZnInS2 at 1.92 Å beneath it as cut"]}, "method": {"name": "r²SCAN on a slab", "program": "dft"}, "notes": ["The cut breaks 7.1 Zn–S (2.30 to 2.36 Å) and 2.4 Cu–S (2.32 Å) bonds per nm², for the two new faces together.", "The slab's two sides differ, so its energy and stress are their means, and any pair of numbers is in the order of the terminations.", "The slab is bare and stoichiometric. A learned potential (PET-OMat) chose its cut.", "The remaining notes are on the crystal's structure and ground state.", "r²SCAN puts Cu's and Ag's filled d levels too high, so such a compound's gap is typically 0.6 to 1.1 eV too narrow, and can close."], "caution": "Some of these results are doubtful; see the notes after them.", "values": {"mean_surface_energy_J_per_m2": null, "ionisation_energy_eV": null, "electron_affinity_eV": null}, "structure": {"cell": {"a": 6.321, "b": 6.658, "c": 10.172, "alpha": 109.11, "beta": 90.02, "gamma": 89.97}, "sites": [["Cu", "1a", 0, 0, 0], ["Cu", "1a", 0.4993, 0.8712, 0.3973], ["Zn", "1a", 0.0033, 0.2028, 0.4015], ["Zn", "1a", 0.4972, 0.265, 0.2067], ["Zn", "1a", 0.496, 0.4629, 0.5892], ["Zn", "1a", 0.4987, 0.6697, 0.0017], ["Zn", "1a", 0.9903, 0.4022, 0.7944], ["Zn", "1a", 0.9972, 0.7995, 0.598], ["In", "1a", 0.499, 0.0616, 0.7994], ["In", "1a", 0.9978, 0.5984, 0.1997], ["S", "1a", 0.3627, 0.9988, 0.0099], ["S", "1a", 0.3657, 0.4143, 0.7971], ["S", "1a", 0.3674, 0.7907, 0.5868], ["S", "1a", 0.3694, 0.1957, 0.3999], ["S", "1a", 0.3907, 0.6001, 0.2006], ["S", "1a", 0.8624, 0.88, 0.4077], ["S", "1a", 0.8675, 0.2478, 0.1984], ["S", "1a", 0.8677, 0.6714, 0.9895], ["S", "1a", 0.8672, 0.4698, 0.5974], ["S", "1a", 0.8913, 0.0678, 0.8014]], "relaxed_in": "r²SCAN", "starting_structure": "a calculated one from the Materials Project", "slab": {"atoms": 60, "thickness_A": 28.8, "surface_cell": {"a": 6.32, "b": 6.66, "gamma": 90.0}}}, "ground_state": {"method": "r²SCAN", "program": "dft", "energy_above_hull_meV_per_atom": 11, "magnetic_order": "none"}, "notes_on_the_results": {"notes": ["As cut, the slab has an electric field inside, from a polar cut or from charge that passes between its sides, and it wasn't relaxed. Another termination of this face needn't have one. Such a field tilts a slab's levels, and makes its energy depend on its thickness. So its figures are unreliable, and none is given as a value."], "on_the_method": {"known_error": "None applies, since it gives no value."}}, "run_times": {"this_property": ["The learned potential PET-OMat, first guess at the structure, which DFT may not use (20 atoms): 6 s on 4 vCPUs (AMD EPYC).", "The learned potential PET-OMat, screening and relaxations of candidate slabs, 6 runs (at most 128 atoms): from 62 s (1 face) to 9.1 min (19 faces) on 16 vCPUs (AMD EPYC), summing to 19 min.", "r²SCAN single point, 32 runs: from 17 s (20 atoms, 48 k-points) to 15 min (100 atoms, 36 k-points, cell with vacuum) on 16 vCPUs (Intel Xeon), summing to 1.8 h.", "r²SCAN single point, 2 runs (20 atoms, 32 k-points): 30 to 31 s each on 4 vCPUs (Intel Xeon 6975P-C).", "r²SCAN single point (20 atoms, 120 k-points): 34 s on 16 vCPUs (Intel Xeon).", "r²SCAN relaxation in a fixed cell, 5 runs (cell with vacuum): from 47 s (80 atoms, 3 k-points, 4 steps) to 5.0 min (100 atoms, 18 k-points, 4 steps) on 16 vCPUs (Intel Xeon), summing to 13 min.", "HSE06 single point (20 atoms, 36 k-points): 39 s on 32 vCPUs (AMD EPYC).", "r²SCAN single point with band energies, 2 runs: 13 s (20 atoms, 36 k-points, bands at 1 k-point) and 5.5 min (120 atoms, 8 k-points, bands at 11 k-points, cell with vacuum) on 16 vCPUs (Intel Xeon).", "r²SCAN single point with band energies (20 atoms, 24 k-points, bands at 1 k-point): 32 s on 4 vCPUs (Intel Xeon).", "HSE06 single point, 2 runs (cell with vacuum): 3.2 min (80 atoms, 2 k-points) and 15 min (60 atoms, 8 k-points) on 16 vCPUs (Intel Xeon).", "Together these used 44 vCPU-hours.", "These runs were for 11 cuts of its faces together."]}}